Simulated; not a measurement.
{"material": "amorphous Ta₆₄Zr₂₀Ti₁₆ oxide", "family": "amorphous high-κ oxides", "design": {"base": "Ta", "second": "Zr", "second_percent": 20, "third": "Ti", "third_percent": 16, "fourth": null, "fourth_percent": 0, "nitrogen": 0}, "nominal_atomic_percent": {"O": 69.88, "Ta": 19.28, "Ti": 4.82, "Zr": 6.02}, "method": "One cell of this glass, which learned potentials quenched from the melt and DFT then relaxed. One cell's values scatter about the glass's. Springs kept the hot anions from pairing. So fast a quench leaves more disorder than a real glass has, and the composition may really crystallise or unmix. VASP then calculated the cells in r²SCAN+rVV10 at one k-point, without spin. A cell counts as relaxed if no force is over 0.15 eV/Å. A learned potential proposes how the ions follow a strain or a field, and directions in which it slides are pinned. That can leave one cell's modulus a fifth too high. The moduli are Voigt's averages, an upper bound. Neighbours are counted within 1.32 times the cation's usual distance to its three nearest anions, and their means are over the cations. The mean bond length averages each kind of bond's median. The formation energy is from the elements' crystals and molecules, whose runs had their own cutoff and k-meshes, with no correction. The electrons' responses are plain r²SCAN's. The spectrum is of independent electrons on a finer mesh, with the empty bands raised by HSE06's shift. Tauc's line is fitted where α is 30,000 to 200,000 per cm, and no gap is given where it ends well below the cells' lowest transitions. The index is at 633 nm, from ε∞ in a finite field, with that spectrum's dispersion.", "check_against_measurements": {"summary": "Against measurements on dense films and bulk glasses of oxides and oxynitrides, this method's mean error, and its root-mean-square error in a change, were: density 1% low and 5% (45 cases); Young's modulus 18% low and 21% (29 cases); index 1% high and 3% (34 cases); dielectric constant κ 3% low and 37% (76 cases); Tauc gap 13% low and 23% (31 cases, and 1 with no value). Over amorphous materials of all sorts, they were 1% high and 2% for 50 bond lengths, and 1% high and 13% for 53 coordination numbers. No formation energy or thermal conductivity was compared.", "properties": {"density": {"bar": "met", "least_change_taken_as_resolved": "12%"}, "Young's modulus": {"bar": "missed, with an error in a change of 21% (23% among films), against a bar of 11% and 64% for predicting no change", "least_change_taken_as_resolved": "26%"}, "refractive index": {"bar": "missed, with an error in a change of 4.1% among films, against a bar of 3.5% and 19% for predicting no change", "least_change_taken_as_resolved": "7%"}, "dielectric constant κ": {"bar": "missed, with an error in a change of 37% (45% among films), against a bar of 15% and 90% for predicting no change", "least_change_taken_as_resolved": "57%"}, "Tauc gap": {"bar": "missed, with an error in a change of 23%, against a bar of 9% and 39% for predicting no change", "least_change_taken_as_resolved": "26%"}, "mean bond length": {"bar": "missed, with an error in a change of 2.7% among films, against a bar of 2% and 22% for predicting no change", "least_change_taken_as_resolved": "4%"}, "mean coordination number": {"bar": "missed, with an error in a change of 13% (15% among films), against a bar of 10% and 69% for predicting no change", "least_change_taken_as_resolved": "17%"}}}, "atoms_in_the_cell": {"O": 72, "Ta": 20, "Ti": 5, "Zr": 6}, "density_g_per_cm3": 6.781, "youngs_modulus_gpa": 94.73, "mean_coordination": 5.839, "mean_bond_length_angstrom": 1.991, "formation_energy_ev_per_atom": -3.155, "bulk_modulus_gpa": 78.921, "shear_modulus_gpa": 36.436, "failures": [], "structure_from_the_learned_potential": {"cubic_cell_side_angstrom": 11.186, "positions_angstrom": {"O": [[5.982, 0.347, 4.001], [2.333, 8.783, 2.217], [1.366, 6.285, 8.938], [11.042, 7.299, 6.871], [3.13, 5.217, 5.689], [3.075, 6.345, 2.307], [4.109, 9.538, 3.957], [5.63, 2.455, 10.299], [10.164, 4.248, 8.975], [5.721, 1.961, 1.803], [5.893, 7.456, 9.366], [3.377, 1.78, 8.048], [2.085, 7.888, 5.407], [0.815, 4.363, 0.3], [9.489, 2.114, 2.541], [7.281, 2.978, 3.875], [3.854, 5.292, 10.514], [1.392, 1.132, 0.083], [8.129, 5.217, 2.484], [10.744, 4.576, 2.61], [9.599, 3.983, 5.084], [8.82, 9.746, 10.901], [6.251, 4.841, 0.364], [8.714, 5.573, 7.128], [4.884, 4.081, 2.625], [10.706, 10.631, 1.276], [8.628, 8.164, 8.539], [1.708, 6.644, 0.071], [6.191, 5.148, 8.398], [8.468, 0.374, 5.571], [10.426, 7.814, 0.688], [3.772, 0.601, 10.138], [9.558, 10.683, 8.284], [0.601, 4.805, 6.716], [5.395, 2.897, 7.596], [6.015, 10.035, 6.142], [4.777, 6.793, 3.939], [8.469, 10.453, 2.883], [1.2, 9.489, 0.002], [5.432, 10.5, 9.001], [2.071, 4.402, 3.271], [1.846, 8.545, 7.97], [10.075, 1.569, 10.279], [1.155, 1.122, 2.642], [7.148, 1.137, 8.188], [3.71, 9.956, 6.863], [7.785, 7.54, 0.822], [9.127, 4.096, 0.32], [11.164, 9.632, 3.519], [3.485, 8.75, 10.013], [0.999, 0.04, 8.878], [1.335, 3.135, 9.454], [0.478, 7.047, 2.744], [2.399, 11.07, 5.172], [11.158, 1.202, 4.789], [10.879, 8.705, 9.412], [3.628, 10.897, 1.256], [4.61, 1.553, 5.625], [2.21, 2.671, 5.835], [0.099, 10.037, 6.459], [3.939, 7.077, 7.709], [9.804, 2.394, 7.267], [5.018, 8.575, 1.143], [8.451, 6.216, 10.032], [4.864, 3.807, 4.988], [6.58, 8.765, 3.283], [3.471, 1.738, 3.325], [3.176, 4.604, 8.172], [3.329, 2.889, 0.651], [6.214, 10.631, 0.334], [8.841, 8.847, 5.83], [6.592, 7.595, 6.917]], "Ta": [[7.492, 6.58, 8.179], [2.11, 4.919, 10.005], [2.737, 1.284, 1.579], [10.039, 8.763, 7.263], [1.141, 5.5, 2.022], [3.82, 5.168, 3.82], [5.563, 2.314, 3.766], [7.86, 5.602, 0.641], [1.699, 8.162, 9.95], [5.303, 1.424, 8.828], [0.467, 8.853, 1.917], [2.111, 1.324, 9.494], [4.06, 8.131, 2.687], [8.75, 0.855, 7.316], [4.535, 10.881, 5.219], [10.51, 3.348, 10.504], [3.779, 3.363, 6.631], [1.865, 9.476, 6.295], [10.072, 4.269, 6.918], [9.114, 3.766, 3.286]], "Ti": [[1.689, 1.486, 4.529], [4.603, 10.146, 10.976], [9.261, 8.047, 10.507], [4.758, 6.011, 8.985], [5.145, 3.291, 0.786]], "Zr": [[10.692, 10.736, 10.411], [7.535, 9.86, 4.657], [1.926, 6.416, 6.894], [5.21, 8.828, 7.834], [10.303, 0.325, 3.111], [7.24, 9.39, 1.508]]}}, "structure_relaxed_by_dft": {"cubic_cell_side_angstrom": 11.082, "positions_angstrom": {"O": [[5.923, 0.322, 3.966], [2.387, 8.7, 2.167], [1.306, 6.241, 8.873], [10.908, 7.198, 6.777], [3.153, 5.199, 5.664], [3.132, 6.32, 2.29], [4.002, 9.485, 3.927], [5.643, 2.432, 10.208], [10.059, 4.219, 8.926], [5.763, 1.935, 1.782], [5.863, 7.448, 9.313], [3.368, 1.776, 7.946], [2.064, 7.797, 5.311], [0.803, 4.293, 0.312], [9.419, 2.074, 2.467], [7.284, 2.91, 3.899], [3.802, 5.217, 10.5], [1.328, 1.105, 0.056], [8.011, 5.171, 2.527], [10.677, 4.565, 2.573], [9.582, 3.939, 5.027], [8.708, 9.632, 10.812], [6.157, 4.84, 0.352], [8.6, 5.485, 7.042], [4.883, 4.022, 2.611], [10.569, 10.512, 1.308], [8.505, 8.077, 8.469], [1.695, 6.572, 0.1], [6.102, 5.093, 8.418], [8.433, 0.317, 5.407], [10.366, 7.722, 0.684], [3.739, 0.615, 10.027], [9.427, 10.538, 8.2], [0.647, 4.726, 6.688], [5.388, 2.936, 7.555], [5.909, 9.937, 6.087], [4.813, 6.755, 3.943], [8.367, 10.268, 2.852], [1.192, 9.42, 0.011], [5.388, 10.401, 8.902], [2.106, 4.354, 3.231], [1.779, 8.463, 7.863], [9.91, 1.515, 10.146], [1.1, 1.146, 2.626], [7.08, 1.11, 7.995], [3.613, 9.884, 6.8], [7.715, 7.464, 0.84], [9.02, 4.015, 0.379], [0.091, 9.592, 3.557], [3.452, 8.672, 9.858], [0.976, 11.062, 8.749], [1.285, 3.078, 9.349], [0.509, 7.002, 2.775], [2.328, 11.041, 5.153], [11.006, 1.277, 4.791], [10.759, 8.6, 9.316], [3.585, 10.778, 1.224], [4.621, 1.595, 5.611], [2.21, 2.7, 5.777], [0.015, 9.962, 6.353], [3.88, 6.991, 7.696], [9.753, 2.344, 7.205], [5.026, 8.502, 1.007], [8.398, 6.13, 9.949], [4.906, 3.822, 4.964], [6.346, 8.697, 3.172], [3.471, 1.669, 3.307], [3.129, 4.557, 8.152], [3.302, 2.846, 0.652], [6.16, 10.639, 0.285], [8.687, 8.69, 5.753], [6.465, 7.464, 6.815]], "Ta": [[7.393, 6.495, 8.091], [2.078, 4.851, 9.9], [2.689, 1.263, 1.563], [9.895, 8.666, 7.179], [1.189, 5.488, 1.989], [3.839, 5.139, 3.806], [5.559, 2.305, 3.744], [7.787, 5.538, 0.672], [1.654, 8.083, 9.84], [5.273, 1.417, 8.732], [0.53, 8.785, 1.929], [2.072, 1.285, 9.358], [4.17, 8.086, 2.654], [8.696, 0.81, 7.17], [4.423, 10.836, 5.171], [10.401, 3.276, 10.437], [3.786, 3.381, 6.58], [1.786, 9.398, 6.179], [10.0, 4.218, 6.872], [9.078, 3.733, 3.24]], "Ti": [[1.626, 1.559, 4.486], [4.568, 10.054, 10.838], [9.181, 7.917, 10.417], [4.714, 6.003, 9.03], [5.13, 3.247, 0.779]], "Zr": [[10.566, 10.629, 10.34], [7.375, 9.72, 4.6], [1.887, 6.375, 6.834], [5.115, 8.743, 7.745], [10.157, 0.297, 3.148], [7.166, 9.352, 1.403]]}}, "run_times": ["melt and quench on the learned potential PET-MAD-S 1.6 (with VASP's single points, to correct its pressure), 6 runs (96 to 103 atoms): 7,077 to 8,104 s each on 4 vCPUs (AMD EPYC).", "r²SCAN+rVV10 relaxation in VASP, 6 runs (96 to 103 atoms): 418 to 3,386 s each on 16 vCPUs (AMD EPYC, Intel Xeon).", "r²SCAN response to a field in VASP, 4 runs (96 to 103 atoms): 2,239 to 3,453 s each on 16 vCPUs (AMD EPYC).", "r²SCAN+rVV10 force constants in VASP, 4 runs (96 to 103 atoms): 568 to 717 s each on 16 vCPUs (AMD EPYC, Intel Xeon).", "r²SCAN+rVV10 elastic constants in VASP, 6 runs (96 to 103 atoms): 928 to 1,637 s each on 16 vCPUs (AMD EPYC, Intel Xeon).", "HSE06 levels in VASP, 4 runs (96 to 103 atoms): 240 to 341 s each on 16 vCPUs (AMD EPYC, Intel Xeon).", "r²SCAN optical spectrum in VASP, 4 runs (96 to 103 atoms): 581 to 1,073 s each on 16 vCPUs (AMD EPYC, Intel Xeon)."]}